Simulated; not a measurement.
{"formula": "La6Ag2CN", "space_group": "P2_1/c", "property": "electric field gradients and quadrupole couplings", "method": {"name": "r²SCAN", "program": "dft", "known_error": "In our tests on 74 crystals, 83 quadrupole couplings of various elements lay typically 10% from the measured ones, and within 25% four times in five, though small ones can be far off."}, "notes": ["The gradients are for atoms at rest. Vzz is the tensor's principal value of largest size. A coupling is the size of eQVzz/h, for the isotope's tabulated quadrupole moment Q (Stone, IAEA, INDC(NDS)-0833, 2021). A site's number counts its element's sites in the structure's order.", "At La1, La2, La3 and C, a coarser mesh of k-points may change the gradient by up to a quarter, or by 0.04 × 10²¹ V/m² where it is small."], "caution": "Some of these results are doubtful; see the notes after them.", "structure": {"cell": {"a": 7.14, "b": 7.34, "c": 12.448, "beta": 124.81}, "sites": [["La", "4e", 0.1584, 0.0204, 0.2496], ["La", "4e", 0.256, 0.7172, 0.0458], ["La", "4e", 0.3363, 0.2205, 0.0454], ["Ag", "4e", 0.2709, 0.0445, 0.7517], ["C", "2a", 0, 0, 0], ["N", "2d", 0.5, 0, 0.5]], "relaxed_in": "r²SCAN", "starting_structure": "a calculated one from the Alexandria database"}, "values": {"sites": {"La1": {"Vzz_1e21_V_per_m2": -24.3, "asymmetry": 0.31, "isotope": "139La", "quadrupole_coupling_size_MHz": 121, "highest_NQR_line_MHz": 25.7}, "La2": {"Vzz_1e21_V_per_m2": -26.4, "asymmetry": 0.21, "isotope": "139La", "quadrupole_coupling_size_MHz": 131, "highest_NQR_line_MHz": 28.0}, "La3": {"Vzz_1e21_V_per_m2": -27.1, "asymmetry": 0.2, "isotope": "139La", "quadrupole_coupling_size_MHz": 135, "highest_NQR_line_MHz": 28.8}, "Ag": {"Vzz_1e21_V_per_m2": null}, "C": {"Vzz_1e21_V_per_m2": -0.44, "asymmetry": 0.82}, "N": {"Vzz_1e21_V_per_m2": -0.86, "asymmetry": 0.1, "Vzz_axis": "at 13° to its shortest bond (to La)", "isotope": "14N", "quadrupole_coupling_size_MHz": 0.426, "highest_NQR_line_MHz": 0.33}}}, "ground_state": {"method": "r²SCAN", "program": "dft", "energy_above_hull_meV_per_atom": 19, "magnetic_order": "none"}, "notes_on_the_results": {"notes": ["In 10²¹ V/m², Vzz comes out as −0.41 (asymmetry 0.81) at Ag. That isn't given as a value, since it changes much with the k-points.", "Among the atoms of N, Vzz lies along 2 different directions.", "By Löwdin's projections, N's p orbital along the axis of Vzz holds 1.39 electrons, and the two across it 1.37 each on average. These counts move charge from anions to cations, so they compare only between sites with like neighbours, and to about 0.03 electron. In our tests an imbalance of under 0.2 electron followed the gradient poorly.", "Where the asymmetry is near 1, Vzz's sign and axis say little."]}, "run_times": {"this_property": ["r²SCAN single point with electric field gradients, 2 runs (20 atoms): 22 s (200 k-points) and 34 s (350 k-points) on 16 vCPUs (AMD EPYC).", "r²SCAN single point (20 atoms, 200 k-points): 37 s on 16 vCPUs (AMD EPYC).", "Together these used 25 vCPU-minutes."]}}